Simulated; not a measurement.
{"formula": "Ag2ZnSiSe4", "space_group": "I-4", "property": "point defect", "of": {"defect": "Si vacancy"}, "method": {"name": "r²SCAN supercell at one k-point, searched from several starting structures in PBEsol, corrected for its size, and set against HSE06's band edges", "program": "VASP 6.6.1, with our DFT code for the band edges and the permittivity, and pydefect 0.10.1 for the correction", "known_error": "This sort of defect wasn't checked systematically, but donors' levels deeper than 0.1 eV were 0.4 eV from measured ones on average, and anion vacancies' 0.6 eV; formation energies were 0.5 eV off for Schottky and Frenkel pairs, nearly all in halides, and a like calculation of neutral oxygen vacancies was 0.8 eV off."}, "notes": ["Charges from +2 to −4 were calculated, in a supercell of 48 atoms whose images lie 10.9 Å apart. There, at one mean-value k-point, away from Γ, VASP relaxed 46 defect structures with PBEsol, and then, with r²SCAN, the best at each charge that the defect held. A relaxation stops, often at its first step in the second functional, once it is predicted to gain under 4 meV more in the first or 8 meV in the second, and that gain is counted. One that runs out of steps may have up to 50 meV left. The size correction (after Kumagai and Oba) uses a static permittivity of 9.5 to 10.0 by axis.", "The remaining notes are on the crystal's structure and ground state.", "r²SCAN puts Cu's and Ag's filled d levels too high, so such a compound's gap is typically 0.6 to 1.1 eV too narrow, and can close."], "caution": "Some of these results are doubtful; see the notes after them.", "structure": {"cell": {"a": 5.981, "c": 10.79}, "sites": [["Ag", "2a", 0, 0, 0], ["Ag", "2c", 0, 0.5, 0.25], ["Zn", "2b", 0, 0, 0.5], ["Si", "2d", 0, 0.5, 0.75], ["Se", "8g", 0.2096, 0.2645, 0.6295]], "relaxed_in": "r²SCAN", "starting_structure": "a calculated one, made by putting other elements into a structure from the Materials Project or the Crystallography Open Database and relaxing it with the learned potential PET-OMat"}, "values": {"host_band_gap_eV": 1.97, "stable_charges": [2, 1, 0, -1, -2, -3], "further_charges_may_be_stable": true, "transition_levels": [{"charges": "+2/+1", "above_valence_band_eV": 0.56, "below_conduction_band_eV": 1.41}, {"charges": "+1/0", "above_valence_band_eV": 0.63, "below_conduction_band_eV": 1.34}, {"charges": "0/-1", "above_valence_band_eV": 1.21, "below_conduction_band_eV": 0.76}, {"charges": "-1/-2", "above_valence_band_eV": 1.34, "below_conduction_band_eV": 0.63}, {"charges": "-2/-3", "above_valence_band_eV": 1.68, "below_conduction_band_eV": 0.29}], "formation_energy_with_fermi_level_at_valence_band_top_eV": {"+2": 0.98, "+1": 1.54, "0": 2.18, "-1": 3.39, "-2": 4.73, "-3": 6.41, "-4": 8.52}, "formation_energy_with_fermi_level_in_mid_gap_eV": 2.18, "growth_for_these_energies": {"favours_the_defect": "most", "chemical_potentials_from_elements_at_0_K_eV": {"Si": -1.58}, "in_equilibrium_with": ["the phases into which the crystal would decompose, in its place", "elemental Se", "solid SiSe₂ (structure by analogy)"]}, "opposite_growth": {"chemical_potentials_from_elements_at_0_K_eV": {"Si": -0.49}, "in_equilibrium_with": ["the phases into which the crystal would decompose, in its place", "elemental Ag", "solid Ag₈SiSe₆ from Alexandria", "solid SiSe₂ (structure by analogy)"], "adds_to_formation_energy_eV": 1.08}, "unpaired_electrons": {"+2": 0, "+1": 1, "0": 0, "-1": 1, "-2": 2, "-3": 1}, "capture_of_a_carrier": {"charge_before": -1, "captures": "hole", "zero_phonon_line_eV": 1.21, "relaxation_energy_eV": 0.52, "mean_phonon_energy_meV": 6, "huang_rhys_factor": 81.5, "classical_barrier_to_nonradiative_capture_eV": 0.23, "emission_peak_if_radiative_eV": 0.69, "emission_width_at_300_K_eV": 0.39}}, "ground_state": {"method": "r²SCAN", "program": "our DFT code", "energy_above_hull_meV_per_atom": 6, "magnetic_order": "none"}, "notes_on_the_results": {"notes": ["Aligned by the mean electrostatic potential, HSE06's valence-band top lies 0.38 eV below r²SCAN's, and its conduction-band bottom 0.21 eV above r²SCAN's, whose gap is 1.38 eV with the supercell's settings. Unless it is said below, a deep level stays put while those edges move, so its depth changes by that edge's shift.", "At a charge of −3, with one unpaired electron and 42% of the atoms' spin on two Se, its 4 nearest Se (at first 2.29 Å away) move about 0.1 Å inwards. At a charge of −2, with two unpaired electrons and 50% of the atoms' spin on four Se, its 4 nearest Se (at first 2.29 Å away) move about 0.1 Å inwards. At a charge of −1, with one unpaired electron and 55% of the atoms' spin on two Se and one Ag, its 4 nearest Se (at first 2.29 Å away) move by 0.1 to 0.4 Å inwards, and two Se have formed a bond of 2.44 Å. At a charge of 0, one Se atom nearby moves 1.8 Å towards the site, and then has 2 Se at 2.41 Å and 1 Ag at 2.71 Å. At a charge of +1, with one unpaired electron and 75% of the atoms' spin on four Se, one Se atom nearby moves 2.5 Å, into the empty site, and then has 3 Se at 2.45 to 2.56 Å.", "These energies put the crystal 6 meV per atom above its competing phases of other formulas, which is within the functional's error, so it is taken as level with them, which narrows the chemical potentials' range or fixes them.", "At a charge of −1 the defect can capture a hole from the valence-band top, which frees 1.21 eV. The atoms then move, by 23.4 amu^½ Å in mass-weighted distance, and give 0.52 eV to phonons, so the emission peaks at 0.69 eV. Of that relaxation, 0.06 eV is the correction for the cell's size, mostly for the ions' polarisation beyond it. The motion and its forces are only those within the cell. By the forces that set off that motion, the phonons' mean energy is 6 meV, and so the Huang–Rhys factor is 81. That makes the band 0.14 eV wide at half its height in the cold, and 0.39 eV at 300 K. The two states' parabolas cross 0.23 eV up, which is the classical barrier to capture without light. Any error in HSE06's gap passes into these energies. Stiff modes rule the phonons' mean energy, so the Huang–Rhys factor is a lower bound. In our tests in GaN, this method's emission peaks were 0.15 to 0.9 eV too low.", "At a charge of −1 and −2 at least one starting structure didn't settle, or rearranged the whole cell, and is left out. At a charge of −2 or above, the vacancy's holes can bond the anions around it in many ways. So further starting structures brought those anions together, or moved one towards the empty site. The most promising new structures, if any, were also relaxed in r²SCAN, and count where it finds them clearly lower. A still lower one isn't ruled out. That near the conduction-band bottom, and at so high a charge, (−2/−3) may not lie in the gap at all, given the error of the correction for the cell's size.", "The closed shell at a charge of −4 didn't come out stable, but may be, since in r²SCAN the size correction and the valence-band top's move to HSE06's come to over two thirds of its level's height.", "The size correction reaches 3.7 eV, so the energy at a charge of −3 and −4 is less sure. The charges +1 and −1 are stable by 0.06 eV at most, which is within this method's error, so they may not all be stable. Its structure at a charge of +2 isn't described here, and may differ by bonds that are broken or made. Each charge's spin was chosen at a k-point that splits degenerate levels, and in PBEsol unless another came close there, so a higher one may be the true one. At a charge of +1 it has in effect become Se on Si's site beside a vacancy of Se. No barrier to that change was calculated, so a plain vacancy may persist, with other levels. Only the nearest neighbours are listed, so longer bonds may be left out."]}, "run_times": {"this_property": ["Our DFT code, r²SCAN single point (8 atoms, 4×4×4 k-mesh): 10 s on 4 vCPUs (AMD EPYC).", "Our DFT code, HSE06 single point with band energies (8 atoms, 75 k-points, bands at 2 k-points): 57 s on 16 vCPUs (AMD EPYC).", "Our DFT code, r²SCAN single point with band energies (8 atoms, 5×5×5 k-mesh, bands at 4 k-points): 11 s on 4 vCPUs (AMD EPYC).", "Our DFT code, r²SCAN DFPT Γ-point phonons, permittivity and Born charges with their ground state (8 atoms, 128 k-points, further k-points of its own for the field's response): 70 s on 16 vCPUs (AMD EPYC).", "pydefect, finite-size charge corrections, 52 runs: 1 to 3 s each on 4 vCPUs (AMD EPYC), summing to 2.3 min.", "Its runs, timed or not, include those on the perfect crystal, and any on an element, but not those behind its hull of competing phases."]}}